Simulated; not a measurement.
{"formula": "BaMoFeP2", "space_group": "I-4m2", "property": "magnetocrystalline anisotropy and orbital moments", "method": {"name": "r²SCAN with spin–orbit coupling, in the projected form, by second variation, summed by tetrahedra", "program": "dft", "known_error": "On 20 ferromagnetic metals in our tests, given their measured structures and orders, it had the measured easy direction for 16 and the anisotropy constant within a factor of two for 10, but another order can reverse its sign. r²SCAN has no unique form for spins that can tilt. On 60 random magnets with small cells, in the DFT code but with smearing, older PAW data and coarser k-meshes, the spin–orbit part in its multicollinear form, which we trust less, differed from the projected form's by a median of 21%, and had the other sign for 6. In the projected form, second variation came within 10% of self-consistent runs for 56 of the 58 of those that had both."}, "notes": ["These values belong to the calculated collinear order, which may well not be the real one, and another order would have others.", "The anisotropy field is 2K/M, the magnetic hardness is √(K/μ₀M²), and the bound on the energy product is for a coercivity as large as that field.", "The anisotropy is for 0 K, and includes the dipolar energy. We haven't tested the orbital moments against measurements.", "The remaining notes are on the crystal's structure and ground state.", "r²SCAN puts the magnetic metals Cr, Fe and Co too low in energy beside many of their compounds, so one that has been made can seem unstable, most of all where that element is among its competing phases.", "r²SCAN can give a metal moments that are too large, or that the real one lacks, and can choose the wrong order."], "caution": "The crystal's structure or ground state is in some doubt; see the notes after the results.", "structure": {"cell": {"a": 3.888, "c": 13.28}, "sites": [["Ba", "2a", 0, 0, 0], ["Mo", "2c", 0, 0.5, 0.25], ["Fe", "2d", 0, 0.5, 0.75], ["P", "4e", 0, 0, 0.3537]], "relaxed_in": "r²SCAN", "starting_structure": "a calculated one from the Alexandria database"}, "values": {"anisotropy_constant_MJ_per_m3": 0.31, "anisotropy_energy_meV_per_magnetic_atom": 0.2, "easy_axis": "c", "direction_is_clear_of_the_k_point_error": true, "anisotropy_field_T": 2.8, "magnetic_hardness_parameter": 2.2, "bound_on_the_energy_product_kJ_per_m3": 16, "spin_magnetisation_T": 0.29, "orbital_moments_μB": {"spins along c": {"Ba": -0.002, "Mo": 0.017, "Fe": 0.066}, "spins along a": {"Ba": -0.004, "Mo": 0.005, "Fe": 0.077}}}, "ground_state": {"method": "r²SCAN", "program": "dft", "energy_above_hull_meV_per_atom": 7, "magnetic_order": "ferromagnetic", "kind_of_order_is_decided_in_this_method": false}, "notes_on_the_results": {"notes": ["Spin–orbit coupling is added to the collinear state by second variation. In r²SCAN the spin moments within atomic spheres are Mo 0.18, Fe 2.41, P −0.03 μB.", "The easy axis is c. Spins at right angles to it, along a, cost 0.197 meV per magnetic atom more, so K = 0.314 MJ/m³, to within about 0.014 from the k-points and how they are summed.", "In meV per magnetic atom, the energy along a less that along c is made of +0.224 from spin–orbit coupling in second variation with smearing, −0.001 from removing the smearing and −0.026 from the dipolar fields between the atoms (without a sample's shape). Half the change in each element's spin–orbit energy is Ba −0.018, Mo +0.205, Fe +0.033, P −0.005. That splits what two elements cause together equally between them, and would add up to the first part if second order were exact.", "Orbital moments are means over a site's atoms, projected on orthogonalised (Löwdin) atomic orbitals, in second variation, and positive where parallel to the atom's spin.", "The dipolar part is summed over the spin density of the run without spin–orbit coupling. It leaves out each atom's field on itself, taking an atom to be all the points that lie nearest to it. With touching spheres as the atoms, it would be −0.025 meV per magnetic atom, in place of −0.026.", "In its projected form, r²SCAN sees the spin density only along the direction that is being tested, so a tilt of the spins away from that direction has no exchange field.", "The finest k-mesh has 4,096 points. The directions' energies are summed on it by tetrahedra, which have no smearing but converge more slowly with the k-mesh. The density, the spin and orbital moments and the elements' shares have a Gaussian smearing of 0.1 eV. The PAW data and the cutoff, of 561 eV, are the defaults of the DFT code.", "The remaining notes are on the crystal's structure and ground state.", "The magnetic order is undecided, since the lowest states are too close to rank with confidence."]}, "run_times": {"this_property": ["r²SCAN single point (5 atoms, 512 k-points, spin-polarised): 34 s on 4 vCPUs (Intel Xeon).", "NumPy and SciPy, dipolar sum over the spin density: 4 s on 4 vCPUs (Intel Xeon).", "r²SCAN single point with force-theorem magnetic anisotropy, continued from the converged state, 2 runs (5 atoms, 512 k-points, spin-polarised): 50 s and 2.8 min (4,096-point k-mesh for the non-self-consistent bands) on 4 vCPUs (Intel Xeon).", "Together these used 17 vCPU-minutes."]}}